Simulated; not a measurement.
{"formula": "Y3RuBi", "space_group": "P2_1/m", "property": "orbital make-up of the electronic states", "method": {"name": "r²SCAN+rVV10, with Löwdin's projections of the states", "program": "our DFT code", "known_error": "In our tests on 61 crystals, our DFT code and VASP agreed within 0.05 eV on a centre and 1 point on a share nine times in ten, but another choice of orbitals often changes a share by 10 to 60% of itself, and typically moves a centre by 0.1 eV, or by 0.3 for an early metal's d and 0.7 for a metal's p."}, "notes": ["Our DFT code projects the states on free atoms' orbitals, made orthogonal by Löwdin's method, and our own script averages over energy, so counts and shares are approximate.", "A shell's centre is the mean energy of the middle 80% of its filled states, over all its element's atoms, and its marks are the means around their 10% and 90% points. Its count includes its share of the bonds, so a formally empty shell has one too.", "Energies are from the Fermi level, and states are counted down to −12 eV, or −17 for Y 4d, Bi 6s and Bi 6p. A shell may have gaps between its marks, so its centre is a mean and needn't be a level. Weight in a distant band can pull a mark far out, and the centre too.", "Densities of states are of both spins, and are converged to about 5%, except beside narrow peaks and in dips. Those at the Fermi level are averaged over about 0.1 eV, so beside a steep edge they take in its tail.", "The rest of the states lies in shells that aren't named, such as most elements' outer s, or in no orbital, as between the atoms. Most metals' empty p shells aren't projected on, so their neighbours' counts and shares take in part of that weight.", "The d shell of Y is wide enough to take in part of the neighbours' states, so its weight in the filled states and at the Fermi level can be too high.", "These states are calculated without spin–orbit coupling, which would split Bi 6p."], "caution": "The crystal's structure or ground state is in some doubt; see the notes after the results.", "structure": {"cell": {"a": 8.122, "b": 4.3, "c": 8.433, "beta": 113.03}, "sites": [["Y", "2e", 0.0367, 0.25, 0.2382], ["Y", "2e", 0.3328, 0.25, 0.9229], ["Y", "2e", 0.6793, 0.25, 0.4081], ["Ru", "2e", 0.0767, 0.25, 0.6021], ["Bi", "2e", 0.671, 0.25, 0.7952]], "relaxed_in": "r²SCAN+rVV10", "starting_structure": "a calculated one from the Alexandria database"}, "values": {"filled_shells": {"Y 4d": {"electrons_per_atom": 2.0, "centre_eV": -1.82, "lower_mark_eV": -4.2, "upper_mark_eV": -0.3}, "Ru 4d": {"electrons_per_atom": 7.5, "centre_eV": -1.99, "lower_mark_eV": -3.2, "upper_mark_eV": -0.7}, "Bi 6s": {"electrons_per_atom": 1.6, "centre_eV": -11.17, "lower_mark_eV": -11.4, "upper_mark_eV": -9.9}, "Bi 6p": {"electrons_per_atom": 3.9, "centre_eV": -2.76, "lower_mark_eV": -4.0, "upper_mark_eV": -1.2}}, "states_at_the_fermi_level_per_eV_per_atom": 0.56, "mean_states_per_eV_per_atom_in_ranges_from_the_fermi_level": {"−1.5 to 0 eV": 0.88, "−0.3 to 0 eV": 0.65, "0 to 0.3 eV": 0.72, "0 to 1.5 eV": 0.85}, "shares_at_the_fermi_level_percent": {"Y 4d": 64, "Ru 4d": 16, "Bi 6p": 4, "the rest": 16}, "states_at_the_fermi_level_per_eV_per_atom_of_its_element": {"Y 4d": 0.6, "Ru 4d": 0.45, "Bi 6s": 0.012, "Bi 6p": 0.11}}, "ground_state": {"method": "r²SCAN+rVV10", "program": "our DFT code", "energy_above_hull_meV_per_atom": 88, "magnetic_order": "ferromagnetic", "kind_of_order_is_decided_in_this_method": false}, "notes_on_the_results": {"notes": ["Within 1.5 eV of the Fermi level the density of states, per eV and atom and averaged over about 0.1 eV, is highest (1.14) at the lower end of that range. Within 1.5 eV of the Fermi level it is lowest (0.56) at +0.05 eV.", "The remaining notes are on the crystal's structure and ground state.", "The magnetic order is undecided, since a rougher run with opposed spins, which are slight within the atomic spheres, ended near or below parallel spins and wasn't followed up. DFT often gives a metal weak moments that the real one lacks, so this one's may not be real."]}, "run_times": {"this_property": ["Our DFT code, r²SCAN+rVV10 single point with density of states (10 atoms, 200 k-points, 1,215-point k-mesh for the density of states, spin-polarised): 3.2 min on 16 vCPUs (Intel Xeon)."]}}